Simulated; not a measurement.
{"formula": "Ba2YInTe5", "space_group": "Cmc2_1", "property": "the gap and the moments in HISS, a hybrid with two range separations", "method": {"name": "a middle-range hybrid, starting from the crystal as relaxed in r²SCAN+rVV10", "program": "dft", "run_in": "HISS", "in_general": "HISS has exact exchange only at middle range (Lucero et al., 2012). Spin–orbit coupling and zero-point motion are left out. Allowing for those, in our tests it usually beat HSE06 in main-group semiconductors above 1.5 eV (tetrahedral ones mostly within 0.3), copper and silver halides, and wide-gap ionic crystals, though there it stays too narrow. Narrower gaps were too wide, and transition-metal oxides' by up to 3 eV. The DFT code gives the levels and the moments, and our own scripts find the band edges among them.", "caveats": ["Spin–orbit coupling, which is left out, may narrow this gap. In our tests on 257 tellurides, pooled over methods from PBE and r²SCAN to hybrids and G₀W₀, it took 0.2 eV off the gap in the median, and up to 0.6.", "The authors of HISS fitted its three parameters partly to the band gaps of a small set of solids, and this crystal may have been among them."]}, "notes": ["The DFT code calculated the crystal as relaxed in r²SCAN+rVV10, with no atom moved, in HISS, which has exact exchange only at middle range, on PBE: at most 36%, where two electrons are 0.8 Å apart, and none where they meet or are far apart."], "structure": {"cell": {"a": 4.545, "b": 20.228, "c": 14.189}, "sites": [["Ba", "4a", 0, 0.1191, 0], ["Ba", "4a", 0, 0.1304, 0.3663], ["Y", "4a", 0, 0.2088, 0.6642], ["In", "4a", 0, 0.444, 0.249], ["Te", "4a", 0, 0.049, 0.6316], ["Te", "4a", 0, 0.2922, 0.0207], ["Te", "4a", 0, 0.3097, 0.3174], ["Te", "4a", 0, 0.3563, 0.681], ["Te", "4a", 0, 0.4956, 0.921]], "relaxed_in": "r²SCAN+rVV10", "starting_structure": "a measured one from the Crystallography Open Database"}, "values": {"band_gap_by_HISS_in_eV": 1.66, "excess_of_the_least_direct_gap_over_the_band_gap_by_HISS_in_eV": 0}, "notes_on_the_results": {"notes": ["Band gap (HISS): 1.66 eV, direct, at Γ. Spin–orbit coupling, which is left out, may narrow this gap. In our tests on 257 tellurides, pooled over methods from PBE and r²SCAN to hybrids and G₀W₀, it took 0.2 eV off the gap in the median, and up to 0.6. r²SCAN+rVV10's own gap is 1.06 eV, and direct."]}, "run_times": {"this_calculation": ["HISS single point with band energies (18 atoms, 24 k-points, bands at 2 k-points): 4.8 min on 32 vCPUs (Intel Xeon)."]}}